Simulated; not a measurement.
{"material": "P6₄22 TaSi₂(0001) on P6₃/mmc Co(0001)", "family": "joints between two conductors", "design": {"substrate": "Co", "film": "TaSi2", "fit": 1}, "method": "One abrupt interface between two stoichiometric slabs in vacuum, at 0 K, with the film strained to the substrate. Indices are on the axes of each space group's standard setting. Each crystal was relaxed beforehand in r²SCAN+rVV10 in VASP. The learned potential PET-MAD ranked its faces and endings, and with D3 chose the arrangement, and but for magnetic metals and some other magnets set the film's thinning and inner displacements and each slab's far face, which DFT holds as they are. r²SCAN+rVV10 in our DFT code (PAW, 480 eV, dipole correction) relaxed up to 6 Å on each side of the interface, and the same atoms of each slab alone, for up to three pairs of endings. The values are those of the pair with the highest work of separation less the cost of its two cuts, which is the potential's less what the bare slabs gain in DFT.", "check_against_measurements": {"summary": "The works were compared with published values for 30 pairs. The 6 pairs of solid elements, whose values rest on estimated surface energies, were 0.27 J/m² off (root mean square), but the 24 of a metal on a carbide, nitride or boride, mostly measured as liquid drops and then raised by 28% (the median by which the solid metals' calculated surface energies exceed their liquids' measured surface tensions), were 1.3 J/m² too high on average, and their differences hardly beat predicting none (1.15 against 1.26 J/m²). The work functions of 41 faces, nearly all of elements, were 0.31 eV off, and 0.11 eV too low on average. Works between other compounds, and the distance, are unchecked. About a fifth of the library was added after this comparison: most of its magnets, ordered alloys and semimetals, every crystal of over 24 atoms, and those with Pr, Nd or a noble gas.", "properties": {"work of separation": {"bar": "missed, with an error in a change of 1.18 J/m², against a bar of 0.45 and 1.44 for predicting no change", "least_change_taken_as_resolved": "1.45 J/m²"}, "contact potential": {"bar": "missed, with an error in a change of 0.41 eV, against a bar of 0.30 and 0.82 for predicting no change", "least_change_taken_as_resolved": "0.45 eV"}}}, "warnings": ["Nothing tests how far the two crystals would react in time, or whether this interface could be grown. Other faces, endings or oxygen contents can give very different values."], "substrate": {"formula": "Co", "space_group": "P6_3/mmc", "lattice_lengths_A": [2.466, 2.466, 4.003], "face": "(0001)", "cells_in_the_ending": 1, "outer_planes_before_relaxing": "Co, Co at 2.0 Å", "bare_work_function_eV": 5.08}, "film": {"formula": "TaSi2", "space_group": "P6_422", "lattice_lengths_A": [4.767, 4.767, 6.553], "face": "(0001)", "cells_in_the_ending": 1, "outer_planes_before_relaxing": "TaSi₂, TaSi₂ at 2.2 Å", "on_the_relaxed_bare_face": "each element's outermost atom lies at a depth of 0.0 Å for Si and 0.2 Å for Ta", "note": "The lattice lengths are the unstrained crystal's, and the bare levels the strained film's.", "bare_work_function_eV": 4.36}, "fit": "1 cell of TaSi₂(0001) on 4 of Co(0001), with [2-1-10] along [11-20], in 21.1 Å² and 42 atoms; the film is strained by +3.5% and +3.5% in the plane and −1.2% along its normal", "values": {"work_of_separation_J_per_m2": 4.42, "shortest_distance_across_A": 2.25, "contact_potential_eV": -0.72}, "standard_errors": {}, "definitions": {"work_of_separation_J_per_m2": "The energy to part the interface into two relaxed slabs, with the film still strained.", "shortest_distance_across_A": "The shortest distance between an atom of the substrate and one of the film.", "contact_potential_eV": "The film's work function less the substrate's, on the bare faces that join."}, "search": ["the learned potential PET-MAD, with D3's dispersion, relaxed 32 placings, and has a work of separation of 5.27 J/m² for this one", "Co ends, before relaxing and in one cell of its face, in Co, Co at 2.0 Å", "TaSi₂ ends, before relaxing and in one cell of its face, in TaSi₂, TaSi₂ at 2.2 Å", "TaSi₂ is chiral, and the search may have laid it in either hand", "the potential has no spin, and was given Ni in place of Co", "in the search, ferromagnetic Co kept its bulk's structure throughout"], "other_endings": [], "bonding": "shortest distance across 2.25 Å (Si–Co, the film's atom first); contacts within 1.17 times their covalent radii and 0.7 Å of both atoms' shortest: Si–Co 28.5 per nm² at 2.25–2.74 Å, Ta–Co 9.5 per nm² at 2.53–2.60 Å", "structure": {"cell_A": [[4.933, 0.0, 0.0], [-2.466, 4.272, 0.0], [0.0, 0.0, 35.84]], "symbols": "Co Co Co Co Co Co Co Co Co Co Co Co Co Co Co Co Co Co Co Co Co Co Co Co Ta Si Si Ta Si Si Ta Si Si Ta Si Si Ta Si Si Ta Si Si", "substrate_atoms": 24, "positions_from_the_learned_potential_A": [[-0.0, 1.42, 6.53], [1.23, 0.71, 8.53], [-0.0, 1.42, 10.53], [1.23, 0.71, 12.53], [-0.0, 1.42, 14.54], [1.23, 0.71, 16.54], [-1.23, 3.56, 6.53], [-0.0, 2.85, 8.53], [-1.23, 3.56, 10.53], [-0.0, 2.85, 12.53], [-1.23, 3.56, 14.54], [-0.0, 2.85, 16.54], [2.47, 1.42, 6.53], [3.7, 0.71, 8.53], [2.47, 1.42, 10.53], [3.7, 0.71, 12.53], [2.47, 1.42, 14.54], [3.7, 0.71, 16.54], [1.23, 3.56, 6.53], [2.47, 2.85, 8.53], [1.23, 3.56, 10.53], [2.47, 2.85, 12.53], [1.23, 3.56, 14.54], [2.47, 2.85, 16.54], [1.86, 1.88, 29.19], [-0.63, 3.38, 29.31], [4.37, 0.38, 29.31], [-0.6, 1.88, 27.15], [1.93, 0.42, 27.14], [1.81, 3.34, 27.14], [-1.83, 4.01, 25.0], [3.1, 1.11, 24.99], [0.64, 2.65, 25.0], [1.87, 1.88, 22.85], [-0.55, 3.33, 22.86], [4.29, 0.44, 22.86], [-0.6, 1.88, 20.69], [1.96, 0.42, 20.71], [1.77, 3.35, 20.72], [-1.84, 4.01, 18.65], [2.96, 1.26, 18.5], [0.79, 2.52, 18.52]], "relaxed_positions_A": [[0.0, 1.42, 6.53], [1.23, 0.71, 8.53], [0.0, 1.42, 10.53], [1.24, 0.71, 12.49], [-0.01, 1.43, 14.55], [1.24, 0.78, 16.49], [-1.23, 3.56, 6.53], [0.0, 2.85, 8.53], [-1.23, 3.56, 10.53], [-0.01, 2.85, 12.5], [-1.27, 3.58, 14.56], [-0.06, 2.89, 16.48], [2.47, 1.42, 6.53], [3.7, 0.71, 8.53], [2.47, 1.42, 10.53], [3.71, 0.7, 12.49], [2.49, 1.4, 14.54], [3.76, 0.64, 16.51], [1.23, 3.56, 6.53], [2.47, 2.85, 8.53], [1.23, 3.56, 10.53], [2.47, 2.84, 12.49], [1.22, 3.53, 14.54], [2.47, 2.79, 16.52], [1.87, 1.89, 29.28], [-0.63, 3.39, 29.4], [4.37, 0.39, 29.4], [-0.59, 1.89, 27.24], [1.93, 0.43, 27.23], [1.81, 3.35, 27.23], [-1.83, 4.03, 25.09], [3.1, 1.12, 25.08], [0.64, 2.66, 25.09], [1.87, 1.89, 22.92], [-0.54, 3.35, 22.92], [4.28, 0.43, 22.92], [-0.6, 1.89, 20.75], [1.97, 0.4, 20.78], [1.76, 3.38, 20.78], [-1.84, 4.02, 18.72], [2.99, 1.28, 18.54], [0.78, 2.5, 18.53]], "largest_force_eV_per_A": 0.019}, "run_times": ["structure search with the learned potential PET-MAD and D3 (42 atoms): 107 s on 16 vCPUs (AMD EPYC).", "r²SCAN+rVV10 relaxation of a slab in our DFT code, 3 runs (18 to 42 atoms): 27 to 363 s each on 16 vCPUs (AMD EPYC, Intel Xeon).", "r²SCAN+rVV10 single point of a slab in our DFT code, 3 runs (18 to 42 atoms): 23 to 220 s each on 16 vCPUs (AMD EPYC, Intel Xeon)."]}